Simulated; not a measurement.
{"formula": "RbO3", "space_group": "P2_1", "property": "magnetic ordering temperature, exchange couplings and magnons", "method": {"name": "r²SCAN linear response, with a classical Monte Carlo", "program": "The DFT code and UppASD 6.0.2", "known_error": "Our tests had too few crystals with such spins to give its error."}, "notes": ["These values belong to the calculated collinear order, which may well not be the real one, and another order would have others.", "The spins are turned slightly, with all the electrons free to relax, and the energy is mapped on E = −Σ J e·e over pairs of unit vectors, so a positive J favours parallel spins.", "The response is on a k-mesh of 126 points, with 92 empty bands and a smearing of 0.05 eV.", "The Curie–Weiss temperature is much rougher than an ordering temperature, and can have the wrong sign where couplings compete.", "An element's sites are numbered as they come in the structure.", "The remaining notes are on the crystal's structure and ground state.", "r²SCAN can choose the wrong magnetic order, or give one to a crystal that really has none."], "caution": "Some of these results are doubtful; see the notes after them.", "values": {"neel_temperature_K": null}, "structure": {"cell": {"a": 4.359, "b": 5.922, "c": 5.533, "beta": 99.9}, "sites": [["Rb", "2a", 0.0545, 0, 0.2285], ["O", "2a", 0.2261, 0.4933, 0.3248], ["O", "2a", 0.4841, 0.1821, 0.9073], ["O", "2a", 0.5139, 0.5338, 0.2759]], "relaxed_in": "r²SCAN", "starting_structure": "a calculated one from the Materials Cloud three-dimensional crystals database, as copied in the data set Massive Atomic Diversity"}, "ground_state": {"method": "r²SCAN", "program": "dft", "energy_above_hull_meV_per_atom": 45, "magnetic_order": "antiferromagnetic"}, "notes_on_the_results": {"notes": ["None of the figures below is given as a value, since its spins lie on molecules or small clusters, whose atoms turn together, and the model takes each atom for a spin of its own.", "In this calculation it is an insulator. Its spins are O1 0.24, O2 0.26 and O3 0.49 μB, with what they induce around them.", "The chief couplings in meV, each with the first atom's number of such neighbours and how their spins lie: O2–O3 +94.8 (1 at 1.34 Å, parallel), −0.11 (1 at 2.90 Å, opposed); O1–O3 +85.2 (1 at 1.35 Å, parallel), +0.10 (1 at 3.08 Å, parallel), −0.10 (1 at 3.57 Å, opposed); O1–O2 +29.7 (1 at 2.25 Å, parallel); O2–O2 +0.45 (2 at 3.13 Å, opposed).", "All of one atom's couplings add up to: O1 +116, O2 +124, O3 +182 meV. In such a sum each counts as positive where it favours this order. The model fades them out between 7 and 14 Å, and each sum is of the faded ones, though the chief couplings are given whole. In the model, parallel spins lie 0.73 meV per spin above this order, with the structure held.", "This order isn't quite stable in the model, but cooling it in UppASD finds nothing that is lower by a thousandth of its energy.", "In a classical Monte Carlo (UppASD) it is disordered even at a twenty-fifth of the 557 K of mean field, so no ordering temperature or magnons are given. Its couplings of over a twentieth of the strongest join the spins only into small groups. The Curie–Weiss temperature is +498 K for these classical spins.", "With the same couplings, quantum spins that all had one S would have mean-field and Curie–Weiss temperatures (S + 1)/S times as large as these classical ones. But the model's moments differ in size, and if the real spins do too, no such factor holds.", "The remaining notes are on the crystal's structure and ground state.", "Where a spin is spread over several atoms, as here, the gap in r²SCAN was typically about half of HSE06's in our tests."]}, "run_times": {"this_property": ["r²SCAN single point (8 atoms, 108 k-points, spin-polarised, light settings): 15 s on 4 vCPUs (AMD EPYC).", "r²SCAN single point with exchange couplings (8 atoms, 126 k-points, spin-polarised): 2.4 min on 16 vCPUs (AMD EPYC).", "UppASD, classical Heisenberg Monte Carlo temperature scan with the model's ground state and spin waves (6 spins and 1,472 couplings per cell, supercells of some thousands of spins): 14 s on 16 vCPUs (AMD EPYC).", "Together these used 43 vCPU-minutes."]}}